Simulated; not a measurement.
{"formula": "RbSc(SO4)2", "space_group": "P-3m1", "property": "phonon spectrum", "method": {"name": "harmonic phonons by finite displacements in r²SCAN", "program": "Our DFT code for the forces and phonopy 4.13 for the interpolation, with our own scripts for the force constants and sums", "known_error": "In our tests of r²SCAN, 11 of 136 crystals with a measured structure had an imaginary mode, and in 7 crystals whose lowest mode was at 20i to 73i cm⁻¹, VASP's lay within 9 cm⁻¹ of it."}, "notes": ["The force constants are from frozen waves at 4 distinct wavevectors, on a superlattice that is at least 10 Å across.", "The LO–TO splitting is from Born charges and ε∞ found by perturbation theory in our DFT code with r²SCAN.", "The optical frequencies at Γ are without the shift of the longitudinal modes.", "The zone's boundary is listed only where a wave doubles the cell.", "The dispersion's lines are in the reciprocal axes of the conventional cell, and run from Γ up to the wave that doubles the primitive cell. A point with * is interpolated, which is least sure for the lowest branches, and can make a real mode imaginary. At ζ = 0 the longitudinal modes have their shift for that direction.", "A negative frequency is an imaginary one.", "The remaining notes are on the crystal's structure and ground state.", "The gap in r²SCAN is typically 20 to 30% too narrow, by our tests."], "caution": "Some of these results are doubtful; see the notes after them.", "values": {"has_imaginary_modes": true, "most_imaginary_frequency_cm-1": -81, "most_imaginary_at": "A", "highest_frequency_cm-1": 1298, "optical_frequencies_at_gamma_cm-1": [-81, -37, -37, 65, 65, 90, 91, 132, 132, 174, 174, 214, 270, 270, 374, 416, 416, 438, 438, 574, 595, 628, 628, 641, 641, 1048, 1048, 1054, 1054, 1064, 1079, 1220, 1297], "highest_longitudinal_frequency_at_gamma_cm-1": 1298, "frequencies_at_zone_boundary_cm-1": {"A": [-81, -48, -48, 43, 43, 49, 54, 54, 91, 92, 142, 142, 164, 164, 217, 272, 272, 416, 416, 422, 437, 437, 589, 594, 628, 628, 641, 641, 1047, 1047, 1054, 1054, 1077, 1079, 1297, 1298], "M": [-60, 45, 48, 65, 71, 75, 104, 119, 149, 155, 160, 161, 171, 185, 219, 269, 276, 354, 408, 428, 430, 434, 576, 585, 627, 643, 643, 650, 1048, 1059, 1059, 1061, 1083, 1220, 1243, 1251], "L": [-56, 53, 58, 58, 70, 77, 101, 119, 150, 152, 160, 164, 173, 185, 217, 267, 277, 348, 408, 428, 431, 435, 576, 584, 627, 639, 643, 653, 1048, 1059, 1060, 1060, 1086, 1212, 1234, 1260]}, "dispersion_cm-1": {"(ζ, 0, 0)": {"ζ = 0": [-81, -37, -37, 0, 0, 0, 65, 69, 90, 91, 132, 132, 174, 174, 214, 270, 374, 381, 416, 421, 438, 438, 574, 595, 628, 628, 641, 642, 1048, 1048, 1054, 1064, 1079, 1210, 1220, 1297], "ζ = 1/4*": [-67, 43, 43, 56, 62, 70, 74, 88, 115, 125, 145, 149, 172, 180, 204, 271, 324, 370, 412, 425, 433, 436, 573, 590, 623, 637, 646, 648, 1047, 1058, 1061, 1064, 1072, 1218, 1224, 1279], "ζ = 1/2": [-60, 45, 48, 65, 71, 75, 104, 119, 149, 155, 160, 161, 171, 185, 219, 269, 276, 354, 408, 428, 430, 434, 576, 585, 627, 643, 643, 650, 1048, 1059, 1059, 1061, 1083, 1220, 1243, 1251]}, "(ζ, ζ, 0)": {"ζ = 0": [-81, -37, -37, 0, 0, 0, 65, 69, 90, 91, 132, 132, 174, 174, 214, 270, 374, 381, 416, 421, 438, 438, 574, 595, 628, 628, 641, 642, 1048, 1048, 1054, 1064, 1079, 1210, 1220, 1297], "ζ = 1/3*": [30, 64, 64, 75, 77, 77, 125, 133, 133, 160, 163, 163, 177, 177, 206, 279, 309, 309, 411, 424, 424, 435, 579, 579, 626, 635, 652, 652, 1052, 1052, 1071, 1076, 1076, 1230, 1235, 1235], "ζ = 1/2": [-60, 45, 48, 65, 71, 75, 104, 119, 149, 155, 160, 161, 171, 185, 219, 269, 276, 354, 408, 428, 430, 434, 576, 585, 627, 643, 643, 650, 1048, 1059, 1059, 1061, 1083, 1220, 1243, 1251]}, "(0, 0, ζ)": {"ζ = 0": [-81, -37, -37, 0, 0, 0, 65, 65, 91, 110, 132, 132, 174, 174, 214, 270, 270, 416, 416, 422, 438, 438, 589, 595, 628, 628, 641, 641, 1048, 1048, 1054, 1054, 1076, 1079, 1297, 1298], "ζ = 1/4*": [-81, -44, -44, 28, 28, 31, 61, 61, 91, 102, 136, 136, 170, 170, 216, 271, 271, 416, 416, 422, 437, 437, 589, 595, 628, 628, 641, 641, 1047, 1047, 1054, 1054, 1076, 1079, 1297, 1298], "ζ = 11/24*": [-81, -48, -48, 42, 42, 48, 54, 54, 91, 92, 141, 141, 165, 165, 217, 272, 272, 416, 416, 422, 437, 437, 589, 594, 628, 628, 641, 641, 1047, 1047, 1054, 1054, 1077, 1079, 1297, 1298], "ζ = 1/2": [-81, -48, -48, 43, 43, 49, 54, 54, 91, 92, 142, 142, 164, 164, 217, 272, 272, 416, 416, 422, 437, 437, 589, 594, 628, 628, 641, 641, 1047, 1047, 1054, 1054, 1077, 1079, 1297, 1298]}}, "density_of_states": {"bin_width_cm-1": 100, "percent_of_modes": [17, 19, 7, 4, 11, 6, 11, 0, 0, 0, 14, 1, 7], "percent_imaginary": 2.6}, "mean_frequency_cm-1": null, "zero_point_energy_meV_per_atom": null, "vibrational_entropy_J_per_K_mol_atoms": null, "isochoric_heat_capacity_J_per_K_mol_atoms": null}, "structure": {"cell": {"a": 5.261, "c": 7.979}, "sites": [["Rb", "1a", 0, 0, 0], ["Sc", "1b", 0, 0, 0.5], ["S", "2d", "1/3", "2/3", 0.2777], ["O", "2d", "1/3", "2/3", 0.0965], ["O", "6i", 0.1809, 0.8191, 0.343]], "relaxed_in": "r²SCAN", "starting_structure": "a calculated one from the Materials Cloud three-dimensional crystals database, as copied in the data set Massive Atomic Diversity"}, "ground_state": {"method": "r²SCAN", "program": "our DFT code", "energy_above_hull_meV_per_atom": 10, "magnetic_order": "none"}, "notes_on_the_results": {"notes": ["There are imaginary modes at 4 of the 4 wavevectors that were calculated. The lowest calculated mode is 81i cm⁻¹ at A. It has 100% of its kinetic energy on O, and moves the atoms mostly perpendicular to c. O moves furthest. So the crystal would distort at 0 K, unless zero-point motion prevents it. Heat can make such a structure stable, which harmonic phonons can't show.", "The sums over the modes don't count as values, since they need every mode to be real. With every imaginary mode, which is 2.6% of all, taken as a real one of the same size, the sums over the zone give a mean frequency of 473 cm⁻¹, a zero-point energy of 88.0 meV per atom, and at 298 K an entropy of 22.2 and a heat capacity of 16.6 J/(K·mol of atoms). The lowest gap in the spectrum runs from 219 to 267 cm⁻¹.", "The remaining notes are on the crystal's structure and ground state.", "The crystal lies 10 meV per atom above another structure of this formula, one from OQMD in space group P-3."]}, "run_times": {"this_property": ["Our DFT code, r²SCAN single point, 13 runs (12 atoms, 72 k-points): 10 to 23 s each on 4 vCPUs (AMD EPYC), summing to 3.9 min.", "Our DFT code, r²SCAN single point, 29 runs (24 atoms, 36 k-points): 7 to 18 s each on 16 vCPUs (AMD EPYC), summing to 4.7 min.", "Our DFT code, r²SCAN DFPT permittivity and Born charges with their ground state (12 atoms, 75 k-points, further k-points of its own for the field's response): 9 s on 16 vCPUs (AMD EPYC).", "phonopy, phonon spectrum and thermal properties from given force constants (12 atoms): 3 s on 4 vCPUs (AMD EPYC).", "phonopy, phonon density of states from given force constants (12 atoms): 2 s on 4 vCPUs (AMD EPYC).", "phonopy, phonon dispersion from given force constants (12 atoms): 2 s on 4 vCPUs (AMD EPYC).", "Together these used 94 vCPU-minutes."]}}